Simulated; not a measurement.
{"formula": "Ga11O15N", "space_group": "P1", "property": "refractive index and optical absorption", "method": {"name": "r²SCAN by independent particles, moved to HSE06's gap, without excitons, local fields, phonons or spin–orbit coupling", "program": "dft", "known_error": "In our tests on 54 crystals with direct gaps over 1.2 eV, it missed the refractive index measured below the gap by 3% on average, while Abbe numbers were about a quarter too high, and absorption near the edge was often only half the measured."}, "notes": ["The onsets share the error of HSE06's gap. In our tests on 31 oxides and halides of Zn, Cd, Ga, In, Ge, Sn or Sb, HSE06's gap was nearly always narrower than the measured one, by 0.55 eV on average.", "The remaining notes are on the crystal's structure and ground state.", "The gap in r²SCAN is typically 20 to 30% too narrow, by our tests."], "values": {"refractive_index_at_long_wavelengths": 1.91, "electronic_permittivity": 3.66, "refractive_index_at_589_nm": 1.95, "refractive_index_at_589_nm_by_polarisation": {"at 37° from a": 1.93, "at 49° from c": 1.95, "at 33° from b": 1.96}, "birefringence_at_long_wavelengths": 0.028, "birefringence_at_589_nm": 0.026, "abbe_number": 38, "onset_of_direct_absorption_at_1_per_μm_eV": 3.9, "onset_above_band_gap_eV": 0.41, "onset_of_direct_absorption_at_10_per_μm_eV": 5.38, "direct_absorption_at_589_nm_per_μm": 0, "efficiency_of_an_ideal_solar_cell_0.5_μm_thick_by_direct_absorption_percent": 0.5}, "structure": {"cell": {"a": 5.799, "b": 5.888, "c": 8.178, "alpha": 89.82, "beta": 88.3, "gamma": 89.79}, "sites": [["Ga", "1a", 0, 0, 0], ["Ga", "1a", 0.0031, 0.5124, 0.0097], ["Ga", "1a", 0.2235, 0.2604, 0.265], ["Ga", "1a", 0.4579, 0.5108, 0.529], ["Ga", "1a", 0.4584, 0.9978, 0.528], ["Ga", "1a", 0.4789, 0.7591, 0.1445], ["Ga", "1a", 0.5001, 0.2485, 0.8815], ["Ga", "1a", 0.7308, 0.7517, 0.7646], ["Ga", "1a", 0.7352, 0.2613, 0.2641], ["Ga", "1a", 0.9576, 0.2548, 0.6477], ["Ga", "1a", 0.9806, 0.742, 0.3791], ["O", "1a", 0.22, 0.7603, 0.023], ["O", "1a", 0.2286, 0.248, 0.0151], ["O", "1a", 0.2348, 0.254, 0.5135], ["O", "1a", 0.2463, 0.7554, 0.4998], ["O", "1a", 0.4787, 0.0293, 0.2746], ["O", "1a", 0.4796, 0.4885, 0.2732], ["O", "1a", 0.4963, 0.9926, 0.7555], ["O", "1a", 0.4981, 0.5083, 0.7571], ["O", "1a", 0.7013, 0.2523, 0.5065], ["O", "1a", 0.7093, 0.753, 0.5185], ["O", "1a", 0.7468, 0.7575, 0.0095], ["O", "1a", 0.7498, 0.2424, 0.0222], ["O", "1a", 0.9631, 0.5088, 0.7776], ["O", "1a", 0.9632, 0.9948, 0.7703], ["O", "1a", 0.9795, 0.0164, 0.2553], ["N", "1a", 0.9797, 0.4801, 0.2496]], "relaxed_in": "r²SCAN", "starting_structure": "a calculated one from the Materials Project"}, "ground_state": {"method": "r²SCAN", "program": "dft", "energy_above_hull_meV_per_atom": 43, "magnetic_order": "none"}, "notes_on_the_results": {"notes": ["Every transition is moved up by 1.01 eV, which makes the least direct gap 3.49 eV, as in HSE06. That is also its band gap. The calculated cell is nearly 2 copies of a smaller one, whose bands it folds together, so the least direct gap here may be an indirect gap of that smaller cell.", "The transition across r²SCAN's least direct gap, at Γ in this cell's folded zone, is weak: its Kane energy 2|p|²/m is 0.52 eV, as a mean over polarisations. The first transition at that point whose mean Kane energy is 1 eV or more lies 0.45 eV higher.", "Direct absorption that is under 1 per μm, but can still matter in a thick piece, begins at the least direct gap of 3.49 eV.", "Some polarisation reaches 1 per μm at 3.60 eV, and at 4.22 eV all of them do, a spread of 0.63 eV. The first polarisation lies at 28° from a and the last at 40° from b, 73° apart."]}, "run_times": {"this_property": ["HSE06 single point (27 atoms, 32 k-points): 35 s on 16 vCPUs (AMD EPYC).", "r²SCAN single point with independent-particle optics (27 atoms, 64 k-points, 186 bands, k·p interpolation between the k-points): 48 s on 16 vCPUs (AMD EPYC).", "r²SCAN single point with independent-particle optics (27 atoms, 64 k-points, 1 k-point for the optics, 36 empty bands): 29 s on 16 vCPUs (AMD EPYC).", "Together these used 30 vCPU-minutes."]}}